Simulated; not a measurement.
{"formula": "Sc6AgGa2", "space_group": "P4_2/mnm", "property": "relaxed structure and formation energy", "method": {"name": "r²SCAN", "program": "dft", "known_error": "On alloys and other crystals with few anions or none in our tests, it missed measured formation enthalpies by 0.05 eV per atom and volumes by 1.5% on average. Its competing phases and elements may have used any of our builds. Put on one zero, their energies agreed within 0.13 meV per atom in nine of ten, but about one magnetic run in fifty ended in another state."}, "notes": ["A learned potential took the relaxation's first steps, and DFT finished it. No distortion of lower symmetry was looked for, except any that an order of spins or orbitals brings, so the crystal may be unstable against one.", "The hull is built from a list of measured and predicted phases of these elements, in the same method. Most of those were relaxed by a learned potential and then loosely by DFT, which in a few left the potential's cell as it was.", "In our tests the cohesive energies of 22 transition metals missed by 0.4 eV per atom on average, and a compound carries its elements' errors in proportion.", "The states at the Fermi level are averaged over about 0.1 eV.", "A label such as Sc1 counts that element's sites, in the structure's order.", "The formation energy is relative to hcp Sc (ferromagnetic in r²SCAN, unlike the real metal; the moments lower that metal by about 40 meV per Sc atom), fcc Ag and α-Ga.", "Our list of phases has no other structure of this formula, so none was compared."], "caution": "Some of these results are doubtful; see the notes after them.", "values": {"formation_energy_eV_per_atom": -0.326, "energy_above_hull_meV_per_atom": 101, "cohesive_energy_eV_per_atom": 3.96, "band_gap_eV": 0.0, "states_at_fermi_level_per_eV_per_atom": 0.82, "unenhanced_sommerfeld_coefficient_mJ_per_K2_per_mol_of_atoms": 1.92, "density_g_per_cm3": 4.52, "volume_Å3_per_atom": 21.1, "magnetic_order": "antiferromagnetic", "kind_of_order_is_decided_in_this_method": false, "net_moment_μB_per_formula_unit": 0.0, "dimensions_of_bonding": 3, "is_polar": false, "nearest_neighbours_Å": {"Sc–Ag": 2.83, "Sc–Ga": 2.9}, "neighbours": {"Sc1": "2 Ag at 2.83 Å, 4 Ga (2 at 3.11 and 2 at 3.14 Å) and 7 Sc (4 at 3.19, 2 at 3.20 and 1 at 3.30 Å)", "Sc2": "3 Ga (1 at 2.90 and 2 at 3.01 Å), 1 Ag at 2.91 Å and 8 Sc at 3.19 to 3.32 Å", "Ag": "8 Sc (4 at 2.83 and 4 at 2.91 Å) [cube]", "Ga": "10 Sc at 2.90 to 3.14 Å"}, "shortest_distances_of_other_pairs_Å": {"Ag–Ga": 3.49}, "lowest_mixture_of_other_formulas": [{"formula": "Sc2Ga", "space_group": "P6_3/mmc", "share_of_atoms": 0.667, "formation_energy_eV_per_atom": -0.543, "structure_is_by_analogy": true}, {"formula": "Sc2Ag", "space_group": "Fd-3m", "share_of_atoms": 0.333, "formation_energy_eV_per_atom": -0.195, "structure_is_from": "Alexandria"}], "energy_above_that_mixture_meV_per_atom": 101}, "structure": {"cell": {"a": 9.089, "c": 4.597}, "sites": [["Sc", "4f", 0.3715, 0.3715, 0], ["Sc", "8i", 0.0231, 0.319, 0], ["Ag", "2a", 0, 0, 0], ["Ga", "4g", 0.2952, 0.7048, 0]], "relaxed_in": "r²SCAN", "before_relaxation": {"source": "a calculated one from the Alexandria database", "space_group": "P4_2/mnm", "cell": {"a": 9.108, "c": 4.606}, "sites": [["Sc", "4f", 0.3703, 0.3703, 0], ["Sc", "8i", 0.0226, 0.3206, 0], ["Ag", "2a", 0, 0, 0], ["Ga", "4g", 0.296, 0.704, 0]]}}, "notes_on_the_results": {"notes": ["The magnetic order is undecided, since the lowest states are too close to rank with confidence. DFT often gives a metal weak moments that the real one lacks, so this one's may not be real.", "In its magnetic order, a distortion shifts atoms by up to 0.02 Å, which is averaged out in the structure that is given."]}, "run_times": {"relaxation_and_ground_state": ["The learned potential PET-MAD, first guess at the structure, which DFT may not use (18 atoms): 12 s on 4 vCPUs (AMD EPYC).", "r²SCAN single point, 2 runs (18 atoms): 16 s (108 k-points, light settings) and 25 s (24 k-points, spin-polarised) on 4 vCPUs (Intel Xeon).", "r²SCAN single point, 43 runs (spin-polarised): from 13 s (18 atoms, 160 k-points, light settings) to 3.0 min (36 atoms, 81 k-points, light settings) on 16 vCPUs, summing to 44 min.", "r²SCAN relaxation, 8 runs (spin-polarised): from 33 s (18 atoms, 108 k-points, 5 steps) to 2.9 min (18 atoms, 256 k-points, 2 steps) on 16 vCPUs, summing to 14 min.", "r²SCAN single point with band energies (36 atoms, 128 k-points, bands at 54 k-points, spin-polarised): 3.1 min on 16 vCPUs (Intel Xeon).", "Together these used 16 vCPU-hours."]}}